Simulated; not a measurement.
{"formula": "MnSn2Te3", "space_group": "Pnma", "property": "band gap", "method": {"name": "HSE06, without phonons or spin–orbit coupling, but for the values that name the coupling", "program": "dft", "known_error": "In our tests on eight chalcogenides of divalent manganese, HSE06 missed the measured gap by 0.3 eV on average, and was about 1 eV too narrow in the one oxide."}, "notes": ["Whether the gap is direct is judged in the zone of the magnetic cell, which is twice as large as the crystal's primitive cell and folds its bands.", "HSE06 can hold up moments and open a false gap in a compound that is really a metal, as many with one d electron or a mixed valence are.", "That is with the moments along c, and is only an estimate, since a magnet's band edges may be other states in the two methods.", "The remaining notes are on the crystal's structure and ground state.", "r²SCAN+rVV10 can choose the wrong magnetic order, or give one to a crystal that really has none."], "structure": {"cell": {"a": 9.376, "b": 4.346, "c": 18.856}, "sites": [["Mn", "4c", 0.1422, 0.25, 0.1431], ["Sn", "4c", 0.0842, 0.25, 0.7493], ["Sn", "4c", 0.2221, 0.25, 0.4871], ["Te", "4c", 0.0007, 0.25, 0.9058], ["Te", "4c", 0.2061, 0.25, 0.283], ["Te", "4c", 0.3997, 0.25, 0.0764]], "relaxed_in": "r²SCAN+rVV10", "starting_structure": "a calculated one from the Alexandria database"}, "values": {"band_gap_eV": 0.86, "gap_type": "indirect, but nearly direct", "least_direct_gap_eV": 0.89, "band_gap_with_spin_orbit_eV": 0.81}, "ground_state": {"method": "r²SCAN+rVV10", "program": "dft", "energy_above_hull_meV_per_atom": 82, "band_gap_eV": 0.51, "band_gap_with_spin_orbit_eV": 0.46, "magnetic_order": "antiferromagnetic"}, "notes_on_the_results": {"notes": ["The gap with spin–orbit coupling is HSE06's, less the 0.05 eV that the coupling takes from the gap in r²SCAN+rVV10 on this structure."]}, "run_times": {"this_property": ["HSE06 single point with band energies (48 atoms, 4 k-points, bands at 1 k-point, spin-polarised): 2.2 min on 32 vCPUs (Intel Xeon).", "PBEsol+U single point (48 atoms, 4 k-points, spin-polarised): 30 s on 4 vCPUs (AMD EPYC).", "HSE06 single point (48 atoms, 4 k-points, spin-polarised): 1.9 min on 32 vCPUs (Intel Xeon).", "Together these used 2.2 vCPU-hours."]}}